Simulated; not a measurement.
{"formula": "CaLaFeSbO6", "space_group": "P1", "property": "Bader charges", "method": {"name": "r²SCAN+U (U = 2.5 eV on Fe), with Bader's analysis of the density", "program": "our DFT code", "known_error": "In our tests on over 100 crystals, our DFT code's and VASP's mean charges of an element differed by 0.01 e in the median, and by about 0.3 e at most, in perchlorates, where our DFT code's match a calculation with all the electrons."}, "notes": ["A Bader charge is not an oxidation state: in a salt it's usually smaller, and in an alloy it also counts how the atoms share the space.", "Our own script averages the atoms' charges, and gives any maximum of the density on a bond between two like atoms of a non-metal or metalloid to those atoms.", "The values leave out spin–orbit coupling.", "The remaining notes are on the crystal's structure and ground state.", "In our tests on oxides, the gap in r²SCAN with a U missed measured ones by 0.5 eV on average, and was about as often too wide as too narrow.", "r²SCAN+U can choose the wrong magnetic order, or give one to a crystal that really has none."], "structure": {"cell": {"a": 5.555, "b": 5.691, "c": 8.011, "alpha": 90.35, "beta": 90.38, "gamma": 91.66}, "sites": [["Ca", "1a", 0, 0, 0], ["Ca", "1a", 0.4909, 0.3951, 0.4963], ["La", "1a", 0.0164, 0.903, 0.4952], ["La", "1a", 0.5282, 0.4922, 0.9955], ["Fe", "1a", 0.0116, 0.4474, 0.2477], ["Fe", "1a", 0.5119, 0.9473, 0.7467], ["Sb", "1a", 0.0128, 0.4461, 0.7458], ["Sb", "1a", 0.5088, 0.9494, 0.245], ["O", "1a", 0.1054, 0.411, 0.9843], ["O", "1a", 0.208, 0.1707, 0.6902], ["O", "1a", 0.2272, 0.1438, 0.2922], ["O", "1a", 0.305, 0.6474, 0.6974], ["O", "1a", 0.3141, 0.6569, 0.2977], ["O", "1a", 0.4106, 0.9192, 0.0079], ["O", "1a", 0.5991, 0.9827, 0.4839], ["O", "1a", 0.7108, 0.2373, 0.1976], ["O", "1a", 0.7257, 0.2396, 0.7941], ["O", "1a", 0.7947, 0.7578, 0.1978], ["O", "1a", 0.8252, 0.7278, 0.8039], ["O", "1a", 0.908, 0.4774, 0.5096]], "relaxed_in": "r²SCAN+U (U = 2.5 eV on Fe)", "starting_structure": "a calculated one from the Materials Project"}, "values": {"mean_charges_e": {"Ca": 1.62, "La": 2.17, "Fe": 1.49, "Sb": 3.01, "O": -1.38}, "mean_basin_volumes_Å3": {"Ca": 11.9, "La": 17.6, "Fe": 9.4, "Sb": 8.8, "O": 13.2}}, "ground_state": {"method": "r²SCAN+U", "program": "our DFT code", "energy_above_hull_meV_per_atom": 21, "magnetic_order": "antiferromagnetic"}, "run_times": {"this_property": ["Our DFT code, r²SCAN+U single point with Bader charges (40 atoms, 90 k-points, spin-polarised): 2.3 min on 16 vCPUs (AMD EPYC)."]}}